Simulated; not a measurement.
{"formula": "Fr2KMn2F7", "space_group": "I4/mmm", "property": "altermagnetism and spin splitting", "method": {"name": "r²SCAN+U (U = 1.7 eV on Mn)", "program": "dft", "known_error": "Its classing of a given order agreed with a second analysis for all 137 antiferromagnets in our tests, so it is as sure as the calculated order and structure."}, "notes": ["The values leave out spin–orbit coupling.", "The remaining notes are on the crystal's structure and ground state.", "Nearly all the compounds of Fr from which the hull is built are copies of like elements' compounds, so a missing competing phase is likelier than usual.", "In our tests on five chlorides and bromides, the gap in r²SCAN with a U was up to 1.5 eV too narrow. We have tested no fluoride, whose gap may be several eV too narrow.", "r²SCAN+U can choose the wrong magnetic order, or give one to a crystal that really has none."], "structure": {"cell": {"a": 4.305, "c": 23.544}, "sites": [["Fr", "4e", 0, 0, 0.1839], ["K", "2a", 0, 0, 0], ["Mn", "4e", 0, 0, 0.4119], ["F", "2b", 0, 0, 0.5], ["F", "4e", 0, 0, 0.3226], ["F", "8g", 0, 0.5, 0.0857]], "relaxed_in": "r²SCAN+U (U = 1.7 eV on Mn)", "starting_structure": "a guess, made by putting other elements into another crystal's structure, with its cell estimated from like compounds, by learned potentials and a fit to DFT's volumes"}, "values": {"is_altermagnet": false, "largest_spin_moment_within_a_sphere_μB": 4.21}, "ground_state": {"method": "r²SCAN+U", "program": "dft", "energy_above_hull_meV_per_atom": 4, "magnetic_order": "antiferromagnetic"}, "notes_on_the_results": {"notes": ["In the calculated order, spins are opposed in all of the Mn–Mn pairs at 4.15 Å and in all at 4.30 Å. The real crystal's pattern can be another.", "It isn't an altermagnet, since a translation takes one spin's atoms to the other's, which makes the two spins' bands the same at every k-point. None of the orders that were searched is one."]}}